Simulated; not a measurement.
{"formula": "AgAl3", "space_group": "P2/c", "property": "relaxed structure and formation energy", "method": {"name": "r²SCAN", "program": "dft", "known_error": "On alloys and other crystals with few anions or none in our tests, it missed measured formation enthalpies by 0.05 eV per atom and volumes by 1.5% on average. Its competing phases and elements may have used any of our builds. Put on one zero, their energies agreed within 0.13 meV per atom in nine of ten, but about one magnetic run in fifty ended in another state."}, "notes": ["A learned potential took the relaxation's first steps, and DFT finished it. No distortion of lower symmetry was looked for, except any that an order of spins or orbitals brings, so the crystal may be unstable against one.", "The hull is built from a list of measured and predicted phases of these elements, in the same method. Most of those were relaxed by a learned potential and then loosely by DFT, which in a few left the potential's cell as it was.", "In our tests the cohesive energies of 22 transition metals missed by 0.4 eV per atom on average, and a compound carries its elements' errors in proportion.", "The states at the Fermi level are averaged over about 0.1 eV.", "A label such as Al1 counts that element's sites, in the structure's order.", "The formation energy is relative to fcc Ag and fcc Al."], "values": {"formation_energy_eV_per_atom": 0.028, "energy_above_hull_meV_per_atom": 50, "cohesive_energy_eV_per_atom": 3.38, "band_gap_eV": 0.0, "states_at_fermi_level_per_eV_per_atom": 0.34, "unenhanced_sommerfeld_coefficient_mJ_per_K2_per_mol_of_atoms": 0.8, "density_g_per_cm3": 4.79, "volume_Å3_per_atom": 16.36, "magnetic_order": "none", "dimensions_of_bonding": 3, "is_polar": false, "nearest_neighbours_Å": {"Ag–Al": 2.81, "Al–Al": 2.82}, "neighbours": {"Ag": "10 Al at 2.81 to 2.92 Å and 2 Ag at 2.91 Å [cuboctahedron]", "Al1": "4 Ag (2 at 2.81, 1 at 2.84 and 1 at 2.92 Å) and 8 Al at 2.82 to 2.87 Å [cuboctahedron]", "Al2": "10 Al at 2.82 to 2.90 Å and 2 Ag at 2.83 Å [cuboctahedron]", "Al3": "4 Ag (2 at 2.82 and 2 at 2.88 Å) and 8 Al at 2.84 to 2.90 Å [cuboctahedron]"}, "lowest_mixture_of_other_formulas": [{"formula": "AgAl", "space_group": "Pmmn", "share_of_atoms": 0.5, "formation_energy_eV_per_atom": -0.043, "structure_is_from": "Alexandria"}, {"formula": "Al", "share_of_atoms": 0.5}], "energy_above_that_mixture_meV_per_atom": 50}, "structure": {"cell": {"a": 4.918, "b": 5.76, "c": 4.911, "beta": 109.87}, "sites": [["Ag", "2e", 0, 0.1359, 0.25], ["Al", "2e", 0, 0.6286, 0.25], ["Al", "2f", 0.5, 0.3776, 0.25], ["Al", "2f", 0.5, 0.8744, 0.25]], "relaxed_in": "r²SCAN", "before_relaxation": {"source": "a calculated one from the Alexandria database", "space_group": "P2/c", "cell": {"a": 5.04, "b": 5.625, "c": 5.043, "beta": 108.95}, "sites": [["Ag", "2e", 0, 0.1349, 0.25], ["Al", "2e", 0, 0.6286, 0.25], ["Al", "2f", 0.5, 0.3796, 0.25], ["Al", "2f", 0.5, 0.8741, 0.25]]}}, "notes_on_the_results": {"notes": ["Another structure of this formula, one from Alexandria in space group Pmmn, lies 44 meV per atom below the crystal. That structure has a formation energy of −0.015 eV per atom and 16.2 Å³ per atom, and is listed with 8 atoms in its primitive cell. On its own mesh of k-points, that structure's gap is zero in r²SCAN.", "No moments survive from a start with parallel spins."]}, "run_times": {"relaxation_and_ground_state": ["The learned potential PET-MAD, first guess at the structure, which DFT may not use (8 atoms): 11 s on 4 vCPUs (Intel Xeon).", "r²SCAN single point, 3 runs (8 atoms): from 6 s (240 k-points, light settings) to 19 s (240 k-points, spin-polarised, light settings) on 4 vCPUs (Intel Xeon), summing to 33 s.", "r²SCAN single point (8 atoms, 700 k-points): 9 s on 16 vCPUs (Intel Xeon).", "r²SCAN relaxation, 2 runs (8 atoms): 8 s (300 k-points, 6 steps) and 9 s (700 k-points, 5 steps) on 16 vCPUs (AMD EPYC).", "r²SCAN single point with band energies (8 atoms, 384 k-points, bands at 456 k-points): 7 s on 16 vCPUs (Intel Xeon).", "Together these used 12 vCPU-minutes."]}}